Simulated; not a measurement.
{"formula": "CaLa2SiN", "space_group": "P4/mmm", "property": "orbital make-up of the electronic states", "method": {"name": "r²SCAN, with Löwdin's projections of the states", "program": "our DFT code", "known_error": "In our tests on 61 crystals, our DFT code and VASP agreed within 0.05 eV on a centre and 1 point on a share nine times in ten, but another choice of orbitals often changes a share by 10 to 60% of itself, and typically moves a centre by 0.1 eV, or by 0.3 for an early metal's d and 0.7 for a metal's p."}, "notes": ["Our DFT code projects the states on free atoms' orbitals, made orthogonal by Löwdin's method, and our own script averages over energy, so counts and shares are approximate.", "A shell's centre is the mean energy of the middle 80% of its filled states, over all its element's atoms, and its marks are the means around their 10% and 90% points. Its count includes its share of the bonds, so a formally empty shell has one too.", "What a shell has below the lowest energy that is counted, as in the 2s bands of N, O and F, is left out, so its count can be short.", "Energies are from the Fermi level, and states are counted down to −12 eV. A shell may have gaps between its marks, so its centre is a mean and needn't be a level. Weight in a distant band can pull a mark far out, and the centre too.", "Densities of states are of both spins, and are converged to about 5%, except beside narrow peaks and in dips. Those at the Fermi level are averaged over about 0.1 eV, so beside a steep edge they take in its tail.", "The rest of the states lies in shells that aren't named, such as most elements' outer s, or in no orbital, as between the atoms. Most metals' empty p shells aren't projected on, so their neighbours' counts and shares take in part of that weight.", "The empty d shell of Ca is projected on for the shares, and not for the counts.", "The d shells of Ca and La are wide enough to take in part of the neighbours' states, so their weight in the filled states and at the Fermi level can be too high.", "The f shell of La is empty in the free atom, so its count is mixed in from other states, and its weight in the filled states and at the Fermi level depends much on the projection."], "structure": {"cell": {"a": 5.018, "c": 4.795}, "sites": [["Ca", "1a", 0, 0, 0], ["La", "2e", 0, 0.5, 0.5], ["Si", "1c", 0.5, 0.5, 0], ["N", "1b", 0, 0, 0.5]], "relaxed_in": "r²SCAN", "starting_structure": "a calculated one from the Alexandria database"}, "values": {"filled_shells": {"La 5d": {"electrons_per_atom": 2.0, "centre_eV": -2.36, "lower_mark_eV": -5.3, "upper_mark_eV": -0.3}, "La 4f": {"electrons_per_atom": 0.2, "centre_eV": -2.3, "lower_mark_eV": -3.9, "upper_mark_eV": -0.5}, "Si 3p": {"electrons_per_atom": 3.3, "centre_eV": -1.97, "lower_mark_eV": -2.7, "upper_mark_eV": -1.4}, "N 2p": {"electrons_per_atom": 4.1, "centre_eV": -3.35, "lower_mark_eV": -4.3, "upper_mark_eV": -2.2}}, "states_at_the_fermi_level_per_eV_per_atom": 0.43, "mean_states_per_eV_per_atom_in_ranges_from_the_fermi_level": {"−1.5 to 0 eV": 0.24, "−0.3 to 0 eV": 0.36, "0 to 0.3 eV": 0.52, "0 to 1.5 eV": 0.92}, "shares_at_the_fermi_level_percent": {"La 5d": 67, "Ca 3d": 13, "La 4f": 7, "Si 3p": 5, "N 2p": 1, "the rest": 5}, "states_at_the_fermi_level_per_eV_per_atom_of_its_element": {"Ca 3d": 0.29, "La 5d": 0.72, "La 4f": 0.077, "Si 3p": 0.11, "N 2p": 0.027}}, "ground_state": {"method": "r²SCAN", "program": "our DFT code", "energy_above_hull_meV_per_atom": 45, "magnetic_order": "none"}, "notes_on_the_results": {"notes": ["Within 1.5 eV of the Fermi level the density of states, per eV and atom and averaged over about 0.1 eV, is highest (1.36) at +1.20 eV. Within 1.5 eV of the Fermi level it is lowest (0.028) at −0.95 eV."]}, "run_times": {"this_property": ["Our DFT code, r²SCAN single point with density of states, 2 runs (5 atoms, 392 k-points, 2,366-point k-mesh for the density of states): 20 to 21 s each on 4 vCPUs (AMD EPYC).", "Of these, the runs added for the analysis of the shells (methods run: r²SCAN) used 84 vCPU-seconds.", "Of these, the runs added for the analysis of the Fermi level (methods run: r²SCAN) used 80 vCPU-seconds.", "A calculation may also rest on runs that weren't added for it."]}}